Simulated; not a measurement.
{"formula": "Ba4In2Te2Se5", "space_group": "P4/mbm", "property": "point defect", "of": {"defect": "Ba vacancy", "site": ["Ba", "4g", 0.155, 0.655, 0]}, "method": {"name": "DD-RSH-CAM supercell at one k-point, with the atoms held where r²SCAN+rVV10 left them after a search in PBEsol, and corrected for its size", "program": "VASP 6.6.1, with our DFT code for the band gap and the permittivities, and pydefect 0.10.1 for the correction"}, "notes": ["Charges from +4 to −2 were calculated, in a supercell of 52 atoms whose images lie 12.2 Å apart. There, at one mean-value k-point, away from Γ, VASP relaxed 41 defect structures with PBEsol, and then, with r²SCAN+rVV10, the best at each charge that the defect held. A relaxation stops, often at its first step in the second functional, once it is predicted to gain under 4 meV more in the first or 8 meV in the second, and that gain is counted. One that runs out of steps may have up to 50 meV left. The size correction (after Kumagai and Oba) uses a static permittivity of 13.3 to 14.2 by axis. Of two sites it is on the one that is lowest at a charge of −2, by 0.24 eV in PBEsol. Its other charges were started only there, and on another site its levels may differ.", "VASP then ran DD-RSH-CAM on four of the defect's structures and on the perfect cell, with the atoms held. Those are the states that were stable in r²SCAN or might become so, and the hybrid hasn't tested any other charge. The valence-band top is the perfect cell's highest level, moved by r²SCAN's step from its k-point to the true top, and the gap of 3.1 eV is DD-RSH-CAM's by our DFT code. These values leave out spin–orbit coupling, which narrows the ground state's gap by 0.14 eV. DD-RSH-CAM's share of exact exchange falls from 100% at short range to 16% at long range, which is the inverse of the crystal's electronic permittivity, and is half way between at 0.4 Å.", "Only the nearest neighbours are listed, so longer bonds may be left out.", "The remaining notes are on the crystal's structure and ground state.", "The gap in r²SCAN+rVV10 is typically 20 to 30% too narrow, by our tests.", "With spin–orbit coupling a gap in r²SCAN+rVV10 is usually too narrow, so it needn't be nearer the real one than the gap without."], "caution": "Some of these results are doubtful; see the notes after them.", "values": {"host_band_gap_eV": 3.08, "stable_charges": [0, -2], "further_charges_may_be_stable": true, "transition_levels": [{"charges": "0/-2", "above_valence_band_eV": 1.04, "below_conduction_band_eV": 2.03}]}, "structure": {"cell": {"a": 8.605, "c": 11.338}, "sites": [["Ba", "4e", 0, 0, 0.2867], ["Ba", "4g", 0.155, 0.655, 0], ["In", "4f", 0, 0.5, 0.345], ["Te", "4h", 0.1815, 0.6815, 0.5], ["Se", "2a", 0, 0, 0], ["Se", "8k", 0.3408, 0.8408, 0.1977]], "relaxed_in": "r²SCAN+rVV10", "starting_structure": "a calculated one from the Materials Project"}, "ground_state": {"method": "r²SCAN+rVV10", "program": "our DFT code", "energy_above_hull_meV_per_atom": 0, "magnetic_order": "none"}, "notes_on_the_results": {"notes": ["As the Fermi level rises through the gap, the defect's charge goes from 0 to −2. (0/−2) lies 1.04 eV above the valence-band top and 2.03 eV below the conduction-band bottom. It takes more than one electron at once (negative U), and there the charge −1 lies 0.16 eV higher. No positive state was found to be stable in the gap.", "Counting from the valence-band top, the study from r²SCAN+rVV10's energies, in HSE06's gap of 2.7 eV, has (0/−1) unsettled at 0.48 eV; (−1/−2) at 0.95 eV. That puts (−1/−2) 1.72 eV below HSE06's conduction-band bottom. That study's energy at a charge of −1 isn't plain r²SCAN's, whose self-interaction tends to spread a carrier. The trapped hole's energy is taken from its orbital, as calculated in the same structure without that carrier.", "At a charge of −2, its 8 nearest Se (at first 3.18 to 3.51 Å away) move by up to 0.2 Å outwards and 0.1 Å inwards, and its nearest Ba (at first 3.77 Å away) moves about 0.35 Å inwards. At a charge of 0, one Se atom nearby moves 2.4 Å, and then has 1 Se at 2.39 Å.", "With self-interaction taken out, the study in r²SCAN traps a hole 0.95 eV from the valence-band top, at a charge of −1. Methods can differ by half an eV or more on such a carrier, even on one structure.", "At a charge of 0 or above, the vacancy's holes can bond the anions around it in many ways. So further starting structures brought those anions together, or moved one towards the empty site. The most promising new structures, if any, were also relaxed in r²SCAN+rVV10, and count where it finds them clearly lower. A still lower one isn't ruled out. At a charge of +1, r²SCAN+rVV10's own state would be stable. It is left out, since this method can't put a further hole's energy on the same footing as the trapped first one's, so the defect may well turn positive.", "The study in r²SCAN has these doubts, which the hybrid hasn't tested. With the Fermi level at the conduction-band bottom, In on Ba's site and a distant vacancy of In together cost 0.8 eV less, so there this vacancy may turn into such a pair.", "The remaining notes are on the crystal's structure and ground state.", "The ground state's band edges weren't searched for again with spin–orbit coupling, so its gap with that may be too wide."], "on_the_method": {"known_error": "This sort of defect wasn't checked systematically, but donors' levels deeper than 0.1 eV were 0.4 eV from measured ones on average, and anion vacancies' 0.2 eV."}}, "run_times": {"this_property": ["Our DFT code, r²SCAN DFPT permittivity and Born charges with their ground state (26 atoms, 36 k-points, further k-points of its own for the field's response): 73 s on 16 vCPUs (Intel Xeon).", "Our DFT code, RPA@r²SCAN dielectric matrix at one q-point with its ground state (26 atoms, 1 k-point, 3,502 empty bands, 100 eV screening cutoff): 90 s on 16 vCPUs (AMD EPYC).", "Our DFT code, DD-RSH-CAM single point (26 atoms, 18 k-points): 1.8 min on 32 vCPUs (AMD EPYC).", "Our DFT code, DD-RSH-CAM's screened stand-in single point with band energies (26 atoms, 18 k-points, bands at 3 k-points): 5.2 min on 32 vCPUs (AMD EPYC).", "Our DFT code, r²SCAN single point, 2 runs (26 atoms): 15 s (18 k-points) and 37 s (54 k-points) on 4 vCPUs (Intel Xeon 6975P-C).", "Our DFT code, r²SCAN single point with band energies, 3 runs (26 atoms, 18 k-points): from 27 s (bands at 4 k-points) to 97 s (bands at 16 k-points) on 4 vCPUs, summing to 2.8 min.", "Our DFT code, r²SCAN single point with band energies (26 atoms, 18 k-points, bands at 25 k-points): 4 s on one H100 GPU.", "Our DFT code, HSE06 single point with band energies (26 atoms, 18 k-points, bands at 3 k-points): 3.9 min on 32 vCPUs (AMD EPYC).", "Our DFT code, r²SCAN single point with band energies (26 atoms, 32 k-points, bands at 4 k-points): 33 s on 4 vCPUs (Intel Xeon 6975P-C).", "Our DFT code, r²SCAN DFPT Γ-point phonons, permittivity and Born charges with their ground state (26 atoms, 36 k-points, further k-points of its own for the field's response): 2.1 min on 16 vCPUs (AMD EPYC).", "pydefect, finite-size charge corrections, 49 runs: 2 to 4 s each on 4 vCPUs (AMD EPYC), summing to 1.9 min.", "Its runs, timed or not, include those on the perfect crystal, and the semilocal search for the defect's structures."]}}